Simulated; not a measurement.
{"formula": "CaB4O7", "space_group": "P2_1/c", "property": "relaxed structure and ground state", "method": {"name": "r²SCAN+rVV10", "program": "dft", "in_general": "The crystal is relaxed with density functional theory in a plane-wave PAW code, using r²SCAN+rVV10, with spin. That is r²SCAN, a meta-GGA functional, with the nonlocal rVV10 term for dispersion forces. DFT starts from a learned potential's guess (PET-MAD or PET-OMat) where that lies near the starting structure, and from the starting structure too where the guess goes far. A few collinear magnetic orders are tried wherever a moment survives, and the relaxation keeps the starting symmetry unless such an order lowers it. All this is at 0 K, for perfectly ordered crystals, without zero-point energy, spin–orbit coupling or a Hubbard U."}, "structure": {"cell": {"a": 7.747, "b": 9.866, "c": 14.34, "beta": 121.79}, "sites": [["Ca", "4e", 0.0187, 0.1189, 0.3483], ["Ca", "4e", 0.3654, 0.0806, 0.068], ["B", "4e", 0.0835, 0.5672, 0.6799], ["B", "4e", 0.1225, 0.7088, 0.5482], ["B", "4e", 0.2224, 0.106, 0.8015], ["B", "4e", 0.2271, 0.1813, 0.2095], ["B", "4e", 0.2755, 0.672, 0.8663], ["B", "4e", 0.2914, 0.5859, 0.034], ["B", "4e", 0.3059, 0.1058, 0.6544], ["B", "4e", 0.4361, 0.706, 0.5403], ["O", "4e", 0.0129, 0.1465, 0.9285], ["O", "4e", 0.0699, 0.0225, 0.801], ["O", "4e", 0.1196, 0.6528, 0.0413], ["O", "4e", 0.1492, 0.2517, 0.2611], ["O", "4e", 0.2005, 0.0492, 0.178], ["O", "4e", 0.2191, 0.5763, 0.9147], ["O", "4e", 0.2203, 0.6687, 0.759], ["O", "4e", 0.2576, 0.6359, 0.5366], ["O", "4e", 0.2721, 0.0345, 0.7252], ["O", "4e", 0.3135, 0.0535, 0.5701], ["O", "4e", 0.323, 0.246, 0.6654], ["O", "4e", 0.3859, 0.718, 0.4255], ["O", "4e", 0.3989, 0.1088, 0.9113], ["O", "4e", 0.4702, 0.6659, 0.0923]], "relaxed_in": "r²SCAN+rVV10", "starting_structure": "a measured one from the Crystallography Open Database", "before_relaxation": {"space_group": "P2_1/c", "cell": {"a": 7.85, "b": 9.95, "c": 14.381, "beta": 120.96}, "sites": [["Ca", "4e", 0.0176, 0.1179, 0.3476], ["Ca", "4e", 0.3633, 0.0809, 0.0667], ["B", "4e", 0.083, 0.568, 0.681], ["B", "4e", 0.131, 0.709, 0.551], ["B", "4e", 0.221, 0.108, 0.802], ["B", "4e", 0.224, 0.18, 0.208], ["B", "4e", 0.278, 0.673, 0.869], ["B", "4e", 0.29, 0.586, 0.035], ["B", "4e", 0.303, 0.106, 0.654], ["B", "4e", 0.436, 0.707, 0.541], ["O", "4e", 0.008, 0.147, 0.926], ["O", "4e", 0.069, 0.025, 0.802], ["O", "4e", 0.121, 0.654, 0.044], ["O", "4e", 0.149, 0.25, 0.261], ["O", "4e", 0.197, 0.049, 0.178], ["O", "4e", 0.219, 0.577, 0.916], ["O", "4e", 0.221, 0.668, 0.761], ["O", "4e", 0.259, 0.637, 0.538], ["O", "4e", 0.272, 0.037, 0.725], ["O", "4e", 0.31, 0.054, 0.57], ["O", "4e", 0.317, 0.248, 0.663], ["O", "4e", 0.386, 0.719, 0.426], ["O", "4e", 0.397, 0.11, 0.912], ["O", "4e", 0.471, 0.665, 0.093]]}}, "values": {"volume_Å3_per_atom": 9.7, "density_g_per_cm3": 2.78, "formation_energy_eV_per_atom": -2.839, "cohesive_energy_eV_per_atom": 6.79, "band_gap_eV": 6.38, "least_direct_gap_eV": 6.38, "magnetic_order": "none"}, "measured": ["The calculation began from the structure of COD 1531019 (Zayakina and Brovkin, Kristallografiya, 1977)."], "notes_on_the_results": {"notes": ["Relaxed CaB₄O₇: space group P2_1/c, 96 atoms in the primitive cell, 9.70 Å³ per atom, 2.78 g/cm³", "Neighbours: Ca1 has 8 O at 2.33 to 2.84 Å. Ca2 has 8 O (7 at 2.25 to 2.52 and 1 at 3.03 Å) [1 more O at 3.32 Å]. B1, B3, B6 and B8 have 4 O at 1.42 to 1.54 Å. B2, B4, B5 and B7 have 3 O at 1.34 to 1.40 Å. O1 and O13 have 2 B at 1.40 to 1.54 Å (116 to 129° apart) and 2 Ca at 2.41 to 2.60 Å. O2, O4, O5, O6, O11 and O12 have 2 B at 1.36 to 1.51 Å (118 to 137° apart) and 1 Ca at 2.32 to 2.52 Å. O3 and O8 have 2 B (1 at 1.35 to 1.37 and 1 at 1.52 to 1.54 Å) (117 to 120° apart) and 1 Ca at 2.25 to 2.36 Å. O7 and O10 have 2 B at 1.34 to 1.46 Å (124 to 129° apart) and 1 Ca at 2.68 to 2.84 Å. O9 has 2 B at 1.37 and 1.51 Å (121° apart) and 2 Ca at 2.44 and 3.03 Å. O14 has 2 B at 1.42 Å (109° apart). The shortest Ca–B distance is 2.83 Å and Ca–Ca 3.87 Å.", "Formation energy: −2.839 eV per atom, from fcc Ca (space group Fm-3m), α-rhombohedral B (space group R-3m) and O₂ molecules.", "Cohesive energy: 6.79 eV per atom, from free atoms. The elements' own are Ca 2.21, B 6.30, O 2.85.", "Magnetism: no moments survive from a start with parallel spins.", "Band gap (r²SCAN+rVV10): 6.38 eV, direct, at Γ."]}, "run_times": {"this_calculation": ["The learned potential PET-MAD, first guess at the structure, which DFT may not use (96 atoms): 63 s on 4 vCPUs (AMD EPYC).", "r²SCAN+rVV10 single point, 2 runs (96 atoms): 23 s (12 k-points, spin-polarised) and 35 s (54 k-points) on 16 vCPUs (AMD EPYC).", "r²SCAN+rVV10 relaxation (96 atoms, 12 k-points, 7 steps): 47 s on 16 vCPUs (Intel Xeon).", "r²SCAN+rVV10 single point with band energies, 2 runs (96 atoms, 12 k-points): 42 s (bands at 5 k-points) and 2.0 min (bands at 55 k-points) on 16 vCPUs.", "Together these used 75 vCPU-minutes."]}}